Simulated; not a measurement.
{"step": "CH3CCHCCH* → CH2CCHCCH* + H*", "face": "NiAl(100)", "about": "Part of a network of reactions for the thermal atomic layer deposition of NiAl on itself. The slab was cut from the crystal at rev-vdW-DF2's lattice (a = 2.881 Å), and is 8.6 Å thick, with its lowest 57% of atoms held and Al outermost. In rev-vdW-DF2 its surface energy is 26% above that of the lowest face that was tried, (110), at chemical potentials midway between those of the film's equilibria with its two neighbouring solids. In rev-vdW-DF2's tests of this slab with Cl, CO and an adatom, a finer k-mesh than the energies' moved an energy of adsorption by up to 0.02 eV (1.4%), a wider cell (where the site was the same) by 0.007 eV (0.4%), and more held layers by 0.03 eV (1.9%), where the percentages are of those energies' mean size.", "method": "Plane-wave PAW DFT in our DFT code. rev-vdW-DF2 made the structures and vibrations, from starts that learned potentials proposed, and r²SCAN+rVV10, optB88-vdW and RPBE are single points on those structures. optB88-vdW is close kin to rev-vdW-DF2, so their agreement shows little, and RPBE has no dispersion, so it binds large fragments too weakly. A star marks what is adsorbed. Each fragment is alone in its cell on a clean face, where a film that grows is crowded and rough. Energies are electronic, with no zero-point energy unless they say so. The slab is Al48Ni36, with its lowest 48 atoms held, in a cell of 1.00 nm² by 25 Å, with a dipole correction. Its k-mesh is 2×2 shifted for structures and 3×3 shifted for energies, which are extrapolated from a Gaussian smearing of 0.2 eV. Each energy had a search for lower electronic states. rev-vdW-DF2's also tested for a magnet, and the other methods have spin only where it found one. Wavenumbers are with the slab held still, so by the reduced mass the stretch of a bond to one of its atoms is too low, by up to about half where that atom is much the lighter. Reactants and products are each at their lowest found, and apart, from runs that aren't among those timed here. Atoms count as bonded within 1.22 times the sum of their covalent radii plus 0.1 Å, and hollows of different stacking aren't told apart.", "search": "The learned potential PET-MAD began 18 scans and 40 guesses with the bonds half made, and refined the lowest, which it also tried at 24 other places. Another learned potential climbed from 32 copies of the lowest tops. DFT tried 3 of the lowest paths, and a lower one may exist. Moves between sites and conformers are taken to be faster than the step. One calculator jumped between all these structures, which is the likely cause of any warning on its trajectory's energy.", "known_errors": ["Against 15 barriers of small molecules on Ru, Rh, Ir and NiAl, derived from measurements (three are those of functionals that match molecular beams, one of them RPBE), the mean absolute error was 0.41 eV (46% of the mean size) in rev-vdW-DF2, 0.50 (55%) in r²SCAN+rVV10, 0.35 (39%) in optB88-vdW and 0.16 (18%) in RPBE. On average rev-vdW-DF2 put the 7 from the gas 0.56 eV (77%) too low, the 5 splittings on the surface 0.29 eV (31%) too low and the 3 recombinations 0.28 eV (22%) too high. In rev-vdW-DF2, 29 differences between them of over 0.2 eV (0.87 on average) were 58% off, and 86% had the right sign. So rev-vdW-DF2 missed our pass mark (0.2 eV and 25%, with differences under 50% off and 85% right in sign). RPBE met it. Trends between faces are barely tested. No measured case had a halogen, a precursor or a large ligand, or was on Mo or a silicide.", "A random 162 steps were searched again on PET-MAD alone, about three times as hard and from another seed. In rev-vdW-DF2 its top was over 0.1 eV lower (about 14% of a typical barrier) in 24, and that much higher in 11. Only 10 of the lower ones were converged saddles that lead to the products, and those were at most 0.5 eV lower.", "As a test of the program alone, VASP made r²SCAN+rVV10 single points on the same structures for 1099 steps of smaller fragments without spin. Its barriers differed from our DFT code's by a mean 0.004 eV (0.6% of their mean size), and by at most 0.03."], "outcome": "The top is a saddle that was converged on DFT's forces, with a negative curvature along its mode. DFT relaxations from its two sides gave the structures before and after it. Those could stop at 0.05 eV/Å, so either may be a shelf and no true minimum.", "top_above_the_reactants_eV": {"rev-vdW-DF2": 0.89, "r²SCAN+rVV10": 0.88, "optB88-vdW": 0.9, "RPBE": 1.02, "range": "0.14 eV, 15% of their mean size (0.02 eV without RPBE)"}, "reaction_energy_eV": {"rev-vdW-DF2": -0.02, "r²SCAN+rVV10": -0.12, "optB88-vdW": -0.03, "RPBE": 0.13, "range": "0.25 eV, of values near zero (0.10 eV without RPBE)", "signs": "differ, but only by RPBE's"}, "rates": {"about": "By transition-state theory, at kT/h over the highest in free energy of the top and the two sides, with no tunnelling, diffusion or count of equivalent paths. Where two fragments meet, a constant is per site, and is to be multiplied by both coverages. The adsorbate's atoms vibrate harmonically on a rigid slab, with imaginary modes and those under 50 cm⁻¹ raised to that, which understates the entropy of what is loosely bound.", "°C": [200, 300, 400], "forward": {"rev-vdW-DF2_zero_point_change_to_the_top_eV": -0.16, "rev-vdW-DF2_prefactor_over_the_top_at_300_°C_per_s": "3.7e+12", "log10_rate_constant_per_s": {"rev-vdW-DF2": [4.7, 6.2, 7.2], "r²SCAN+rVV10": [4.8, 6.2, 7.2], "optB88-vdW": [4.7, 6.1, 7.1], "RPBE": [3.4, 5.0, 6.2], "range": [1.4, 1.2, 1.0], "range_without_RPBE": [0.1, 0.1, 0.1]}}, "backward": {"rev-vdW-DF2_zero_point_change_to_the_top_eV": -0.03, "rev-vdW-DF2_prefactor_over_the_top_at_300_°C_per_s": "6.3e+12", "log10_rate_constant_per_s": {"rev-vdW-DF2": [3.4, 5.0, 6.2], "r²SCAN+rVV10": [2.4, 4.2, 5.5], "optB88-vdW": [3.2, 4.9, 6.1], "RPBE": [3.6, 5.2, 6.4], "range": [1.2, 1.0, 0.9], "range_without_RPBE": [1.0, 0.8, 0.7]}}}, "in_rev-vdW-DF2": {"apart": {"CH3CCHCCH*": "C to 2 Al (×3); C to 1 Al", "CH2CCHCCH*": "C to 2 Al (×3); C to 1 Al (×2)", "H*": "H to 1 Al"}, "along_the_path": {"before": {"eV_against_the_top_on_the_structures_mesh": -0.66, "parting_C7–H10_Å": 1.11, "bonded": "C to 2 Al (×3); C to 1 Al"}, "top": {"eV_against_the_top_on_the_structures_mesh": 0.0, "parting_C7–H10_Å": 1.66, "bonded": "C to 2 Al (×2); C to 1 Al (×2); H to 1 Al"}, "after": {"eV_against_the_top_on_the_structures_mesh": -0.76, "parting_C7–H10_Å": 5.08, "bonded": "C to 2 Al (×3); C to 1 Al (×2); H to 1 Al"}}, "at_the_top": {"bonds_to_the_slab_Å": {"C1–Al(s)": [2.06, 2.09], "C3–Al(s)": [2.03, 2.15], "C4–Al(s)": [2.23], "C6–Al(s)": [2.03], "H10–Al(s)": [1.75]}, "own_bonds_Å": {"C1–C3": 1.51, "C3–C4": 1.42, "C4–C6": 1.47, "C6–C7": 1.4}, "bader_charge_e": -3.55, "bader_charges_e": {"C1": -1.21, "C3": -0.91, "C4": -0.26, "C6": -0.7, "C7": -0.06}, "work_function_eV": {"clean": 4.22, "with_it": 4.13}, "largest_move_of_a_slab_atom_Å": 0.27, "wavenumbers_cm-1": "869i 148 198 255 304 336 359 400 468 479 524 536 581 678 821 880 926 948 970 1067 1133 1176 1218 1291 1359 1451 2889 2936 2960 3069", "structure_Å": "C1 0.00 0.00 1.49; H2 0.13 0.39 2.52; C3 -0.87 -1.23 1.39; C4 -2.13 -1.38 2.03; H5 -2.38 -0.60 2.78; C6 -3.17 -2.38 1.82; C7 -4.31 -2.30 2.64; H8 -4.34 -1.59 3.48; H9 -4.95 -3.17 2.77; H10 -5.53 -1.64 1.74; Al(s) -0.70 1.38 0.09; Al(s) 1.55 -0.09 0.14; Al(s) -2.35 -0.96 -0.15; Al(s) -0.06 -2.49 0.01; Al(s) -3.67 -3.33 0.09; Al(s) -6.26 -1.69 0.15"}}, "run_times": ["a search for a fragment's poses with the learned potential PET-MAD (94 atoms): 843 s on 16 vCPUs (Intel Xeon).", "a search for a step's saddles with the learned potential PET-MAD (94 atoms): 880 s on 16 vCPUs (Intel Xeon).", "rev-vdW-DF2 search for a saddle and its ends in our DFT code, with the learned potential PET-MAD choosing the steps, 2 runs (94 atoms): 500 to 579 s each on 16 vCPUs (AMD EPYC).", "rev-vdW-DF2 relaxation of a slab in our DFT code (84 atoms): 53 s on 16 vCPUs (Intel Xeon).", "rev-vdW-DF2 single point on a slab in our DFT code, with a search for lower electronic states, 3 runs (84 to 94 atoms): 25 to 516 s each on 16 vCPUs (AMD EPYC, Intel Xeon).", "r²SCAN+rVV10 single point on a slab in our DFT code, with a search for lower electronic states, 2 runs (84 to 94 atoms): 214 to 217 s each on 16 vCPUs (Intel Xeon).", "optB88-vdW single point on a slab in our DFT code, with a search for lower electronic states, 2 runs (84 to 94 atoms): 37 to 41 s each on 16 vCPUs (AMD EPYC).", "RPBE single point on a slab in our DFT code, with a search for lower electronic states, 2 runs (84 to 94 atoms): 58 to 109 s each on 16 vCPUs (Intel Xeon).", "searches for saddles and their ends with a learned potential, and not DFT (94 atoms): 7 s on one shared H100.", "rev-vdW-DF2 force constants of an adsorbate by finite differences in our DFT code, 2 runs (94 atoms): 384 to 494 s each on 16 vCPUs (AMD EPYC, Intel Xeon)."]}